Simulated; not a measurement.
{"formula": "MgPt(BO3)2", "space_group": "R-3", "property": "orbital make-up of the electronic states", "method": {"name": "r²SCAN, with Löwdin's projections of the states", "program": "our DFT code", "known_error": "In our tests on 61 crystals, our DFT code and VASP agreed within 0.05 eV on a centre and 1 point on a share nine times in ten, but another choice of orbitals often changes a share by 10 to 60% of itself, and typically moves a centre by 0.1 eV, or by 0.3 for an early metal's d and 0.7 for a metal's p."}, "notes": ["Our DFT code projects the states on free atoms' orbitals, made orthogonal by Löwdin's method, and our own script averages over energy, so counts and shares are approximate.", "A shell's centre is the mean energy of the middle 80% of its filled states, over all its element's atoms, and its marks are the means around their 10% and 90% points. Its count includes its share of the bonds, so a formally empty shell has one too.", "What a shell has below the lowest energy that is counted, as in the 2s bands of N, O and F, is left out, so its count can be short.", "Energies are from the valence-band top, and states are counted down to −12 eV. A shell may have gaps between its marks, so its centre is a mean and needn't be a level. Weight in a distant band can pull a mark far out, and the centre too.", "The shares of the highest filled and the lowest empty state are means over any states that are degenerate with them. Those within 0.3 eV can differ, since a flatter band nearby can outweigh that state.", "The rest of the states lies in shells that aren't named, such as most elements' outer s, or in no orbital, as between the atoms. Most metals' empty p shells aren't projected on, so their neighbours' counts and shares take in part of that weight.", "These states are calculated without spin–orbit coupling, which would split Pt 5d.", "The remaining notes are on the crystal's structure and ground state.", "In our tests on compounds of Rh, Ir, Pd, Pt or Au with oxygen or a halogen, the gap in r²SCAN was typically 30 to 50% narrower than HSE06's, which may itself be too wide."], "values": {"filled_shells": {"Pt 5d": {"electrons_per_atom": 7.7, "centre_eV": -3.45, "lower_mark_eV": -7.3, "upper_mark_eV": -0.5}, "B 2p": {"electrons_per_atom": 1.0, "centre_eV": -5.49, "lower_mark_eV": -7.3, "upper_mark_eV": -2.1}, "O 2p": {"electrons_per_atom": 5.0, "centre_eV": -3.95, "lower_mark_eV": -7.2, "upper_mark_eV": -1.1}}, "shares_within_0.3_eV_of_the_valence_band_top_percent": {"O 2p": 62, "Pt 5d": 35, "B 2p": 1, "the rest": 2}, "shares_within_0.3_eV_of_the_conduction_band_bottom_percent": {"Pt 5d": 48, "O 2p": 38, "B 2p": 5, "the rest": 9}, "shares_of_the_highest_filled_state_percent": {"O 2p": 66, "Pt 5d": 32, "the rest": 1}, "shares_of_the_lowest_empty_state_percent": {"Pt 5d": 47, "O 2p": 35, "B 2p": 9, "the rest": 8}}, "structure": {"cell": {"a": 4.661, "c": 14.709}, "sites": [["Mg", "3a", 0, 0, 0], ["Pt", "3b", 0, 0, 0.5], ["B", "6c", 0, 0, 0.2441], ["O", "18f", 0.0046, 0.2971, 0.2469]], "relaxed_in": "r²SCAN", "starting_structure": "a calculated one, made by putting other elements into a structure from the Materials Project or the Crystallography Open Database and relaxing it with the learned potential PET-OMat"}, "ground_state": {"method": "r²SCAN", "program": "our DFT code", "energy_above_hull_meV_per_atom": 1, "magnetic_order": "none"}, "run_times": {"this_property": ["Our DFT code, r²SCAN single point with density of states (10 atoms, 7×7×7 k-mesh, 14×14×14 k-mesh for the density of states): 12 s on 16 vCPUs (AMD EPYC)."]}}